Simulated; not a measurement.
{"material": "amorphous SiO₂/largely crystalline HfO₂ with an oxide layer of 75% Ca and 25% Ti", "family": "dipole layers between amorphous silica and largely crystalline hafnia", "design": {"dopant": "Ti", "codopant": "Ca", "share": 75}, "added_cations_1e14_per_cm2": {"Ca": 5.44, "Ti": 1.81}, "method": "Learned potentials made this structure. NEP89 quenched the two films, and PET-MAD relaxed them, and then, with every mass set to 25 u, melted the middle of the stack at 5000 K, held it at 3200 K for 4.5 ps, cooled it to 1400 K in 9 ps and then to 100 K, and relaxed it. r²SCAN at 500 eV (PAW, Γ point, dipole correction) then relaxed it for up to 12 steps, towards 0.12 eV/Å. Atoms tagged 0 stayed where the potentials put them, and those tagged 2 moved as one body. The undoped stacks' and crystalline oxides' values were calculated beforehand in the DFT code, with the same PAW files. A threshold shift is the vacuum step of a blank, which is the same stack with a layer of HfO₂, less this stack's.", "check_against_measurements": "This method missed its check: for six elements, differences between mean shifts were 0.32 V off, where 0.25 was allowed and predicting no change gives 0.44. That supports a large change's direction, and not its size. The other quantities are unchecked. No measured shift was compared for Ca. Measured with Ti alone, in other stacks: about +0.25 V for 1 nm of its oxide (Maeng et al., Applied Physics Letters 96, 082905, 2010).", "limits": "There is no silicon channel, gate metal or fixed charge, and the layer was put at the interface by hand. The potentials have no explicit long-range electrostatics. PET-MAD's energies favour large dipoles more than r²SCAN's do, so it probably exaggerates differences between layers. The slab's free faces can set its gap. The melt's height is fixed by an assumed volume for each oxide, which the added thickness mostly repeats.", "note": "This is one small glass. Its step scatters from glass to glass by 0.6 to 1.2 V, depending on the layer, so only the mean of many is a prediction. A state's shares are as the DFT code divides it among the atoms, and another division would give other shares.", "zero_of_the_shifts": "The blank only adds HfO₂ to HfO₂, which should shift nothing, yet its vacuum step lies 0.26 ± 0.05 V from that of the stack with no layer, for an unknown cause. So the zero of these shifts is unsure by about that much, and those from the blank were mostly more negative than the measured ones.", "threshold_shift_of_all_cells_V": {"mean": -0.563, "standard_error": 0.072, "cells": 128, "mean_from_the_stack_with_no_layer": -0.298}, "r2SCAN": {"vacuum_step_hafnia_less_silica_eV": -1.244, "slab_gap_eV": 3.138, "highest_filled_state_shares": {"O": 0.95, "Si": 0.04, "Hf": 0.0, "Ca": 0.01, "Ti": 0.0}, "lowest_empty_state_shares": {"O": 0.18, "Si": 0.01, "Hf": 0.02, "Ca": 0.0, "Ti": 0.79}, "threshold_shift_V": -0.651, "largest_force_left_eV_per_angstrom": 0.087, "dopants": {"Ca": {"effective_coordination_number": 4.58, "oxygen_bond_angstrom": 2.313, "share_of_its_oxygens_on_Si": 0.75, "share_of_its_oxygens_on_Hf": 0.38}, "Ti": {"effective_coordination_number": 4.23, "oxygen_bond_angstrom": 1.876, "share_of_its_oxygens_on_Si": 0.5, "share_of_its_oxygens_on_Hf": 0.5}}, "Si_O_Si_bridges": 39, "oxygens_on_one_Si": 19, "O_O_bonds": 0}, "structure_from_the_learned_potentials": {"cell_angstrom": [10.5, 10.5, 29.0], "elements": "O O O O Si Si O Si Si Si Si O O Si O O O O Si O O O Si O O O Si Si O Si Si Si Si O O O O Si O O O Si O Si O O O O Si O O O O O O Si Si O Si O O O O O Si O O O O Si O O Hf O O O O O O O O O O O O O O Hf O Hf O Hf O O Hf O O O O O Hf Hf O Hf O O O O O Hf O Hf Hf Hf O Hf O Hf O Hf O O O O O O Hf Hf Hf O Hf O O O Hf Hf Hf O O O O Hf Hf O O Ca O Ca Ca Ca O O Ti O O Ca O Ca O Ti O O", "tags": "111001101011111101001001001001000101011101111011100000110100111010100101112111121122211222112212121121212222222112221212121211122212112121121112111111111111111111", "positions_angstrom": [[1.56, 2.818, 10.271], [9.784, 4.47, 15.111], [9.999, 3.156, 12.888], [1.158, 9.436, 7.461], [10.282, 9.322, 8.267], [7.609, 5.945, 12.33], [2.781, 0.924, 17.976], [3.871, 9.848, 6.775], [1.462, 1.446, 11.164], [7.702, 5.45, 6.727], [3.911, 0.189, 9.669], [7.465, 7.082, 13.358], [1.571, 5.178, 11.336], [8.791, 4.245, 16.387], [2.836, 8.509, 12.689], [10.41, 0.914, 11.202], [6.388, 6.367, 6.527], [10.106, 9.187, 12.55], [8.786, 3.986, 9.12], [4.925, 8.612, 6.605], [10.269, 4.603, 9.342], [4.45, 1.598, 9.097], [5.206, 7.167, 7.288], [7.877, 10.126, 11.355], [5.641, 7.363, 8.853], [8.546, 9.056, 5.687], [4.345, 7.914, 12.607], [4.771, 2.083, 7.583], [7.656, 3.997, 5.992], [1.236, 4.411, 9.978], [1.164, 9.407, 5.849], [3.706, 4.853, 8.183], [9.131, 0.048, 6.09], [4.773, 4.992, 9.459], [3.899, 6.18, 7.248], [8.414, 3.413, 10.601], [9.299, 10.493, 7.72], [8.885, 3.959, 12.08], [5.539, 1.379, 16.202], [6.796, 6.046, 10.919], [9.624, 7.906, 7.807], [9.518, 10.04, 11.238], [4.42, 6.962, 11.252], [10.218, 9.083, 14.215], [5.573, 9.014, 12.626], [0.422, 7.996, 5.441], [2.514, 0.369, 10.492], [8.884, 9.653, 14.995], [5.424, 6.36, 10.125], [3.931, 3.467, 7.352], [6.352, 2.299, 7.451], [4.395, 0.877, 6.54], [0.125, 0.099, 5.384], [2.744, 9.601, 5.59], [9.215, 5.595, 11.914], [6.215, 10.301, 11.815], [9.46, 7.758, 6.171], [8.391, 5.796, 16.653], [7.792, 2.586, 6.798], [8.871, 6.288, 5.951], [7.45, 4.31, 12.874], [6.017, 1.113, 12.693], [1.533, 4.27, 14.008], [8.246, 1.367, 5.808], [5.207, 10.324, 16.369], [8.867, 2.793, 8.009], [5.209, 10.182, 10.487], [2.251, 5.004, 8.882], [7.91, 5.144, 8.332], [0.226, 3.277, 14.459], [3.472, 9.816, 8.363], [10.123, 9.282, 9.898], [1.478, 2.466, 17.879], [5.146, 2.842, 18.715], [1.407, 9.534, 23.614], [3.132, 7.961, 17.727], [5.787, 6.789, 16.605], [0.322, 2.545, 19.521], [8.285, 6.183, 19.983], [6.65, 6.035, 23.616], [6.344, 0.775, 19.294], [0.386, 0.63, 17.565], [1.722, 7.783, 21.797], [9.465, 9.538, 23.564], [9.461, 6.042, 23.571], [8.29, 7.957, 17.95], [7.543, 4.307, 18.566], [5.502, 0.786, 23.185], [4.252, 4.293, 21.604], [8.094, 6.039, 22.094], [5.177, 5.72, 18.969], [4.15, 7.59, 19.448], [4.252, 0.786, 21.599], [6.977, 4.288, 21.801], [7.004, 6.279, 18.259], [6.976, 0.787, 21.8], [8.416, 0.718, 17.652], [4.208, 6.046, 23.562], [0.074, 5.949, 18.995], [1.383, 2.781, 15.793], [5.506, 4.287, 23.188], [4.32, 0.95, 19.408], [6.976, 7.787, 21.803], [3.843, 4.305, 19.372], [1.725, 0.786, 21.796], [9.504, 0.787, 21.61], [9.464, 2.537, 23.565], [6.65, 9.537, 23.616], [1.722, 4.289, 21.791], [2.84, 9.535, 22.08], [4.209, 9.538, 23.554], [9.675, 0.783, 19.479], [1.821, 9.551, 18.251], [0.259, 0.785, 23.191], [9.503, 4.289, 21.611], [5.501, 7.786, 23.189], [4.079, 9.53, 15.482], [0.26, 4.286, 23.192], [4.55, 7.031, 13.955], [0.257, 7.784, 23.195], [0.411, 8.275, 17.663], [1.406, 6.032, 23.615], [8.415, 9.604, 19.94], [1.406, 2.539, 23.608], [6.084, 8.007, 19.241], [2.976, 2.518, 19.976], [7.008, 2.387, 18.121], [2.842, 6.037, 22.083], [8.092, 9.537, 22.093], [4.209, 2.538, 23.553], [9.437, 4.347, 19.466], [6.65, 2.537, 23.612], [7.565, 3.204, 16.216], [3.198, 9.508, 19.906], [8.094, 2.537, 22.091], [9.773, 7.807, 19.368], [2.841, 2.538, 22.078], [8.317, 2.386, 19.877], [0.479, 9.633, 19.762], [9.504, 7.784, 21.61], [2.918, 6.052, 19.999], [4.112, 7.404, 15.852], [6.993, 9.565, 18.372], [4.251, 7.785, 21.601], [4.853, 9.993, 17.948], [0.423, 6.395, 16.524], [6.592, 9.462, 16.337], [0.818, 6.89, 12.47], [6.228, 2.605, 14.368], [3.03, 3.801, 12.422], [9.773, 1.909, 15.006], [0.77, 10.119, 14.932], [2.772, 4.176, 15.515], [2.798, 3.995, 17.606], [2.661, 6.003, 15.797], [2.774, 10.454, 13.806], [10.494, 7.54, 14.522], [7.654, 7.685, 15.392], [2.076, 1.746, 12.621], [9.738, 0.492, 16.02], [9.891, 3.702, 17.509], [4.131, 3.692, 14.523]]}, "structure_after_r2SCAN": {"cell_angstrom": [10.5, 10.5, 29.0], "elements": "O O O O Si Si O Si Si Si Si O O Si O O O O Si O O O Si O O O Si Si O Si Si Si Si O O O O Si O O O Si O Si O O O O Si O O O O O O Si Si O Si O O O O O Si O O O O Si O O Hf O O O O O O O O O O O O O O Hf O Hf O Hf O O Hf O O O O O Hf Hf O Hf O O O O O Hf O Hf Hf Hf O Hf O Hf O Hf O O O O O O Hf Hf Hf O Hf O O O Hf Hf Hf O O O O Hf Hf O O Ca O Ca Ca Ca O O Ti O O Ca O Ca O Ti O O", "tags": "111001101011111101001001001001000101011101111011100000110100111010100101112111121122211222112212121121212222222112221212121211122212112121121112111111111111111111", "positions_angstrom": [[1.519, 2.815, 10.185], [9.565, 4.495, 14.928], [9.926, 3.097, 12.784], [1.158, 9.436, 7.461], [10.282, 9.322, 8.267], [7.579, 5.928, 12.28], [2.442, 0.994, 17.743], [3.871, 9.848, 6.775], [1.423, 1.464, 11.096], [7.702, 5.45, 6.727], [3.909, 0.187, 9.658], [7.481, 7.094, 13.272], [1.526, 5.176, 11.301], [8.542, 4.311, 16.184], [2.758, 8.485, 12.592], [10.387, 0.902, 11.136], [6.388, 6.367, 6.527], [10.092, 9.198, 12.525], [8.786, 3.986, 9.12], [4.925, 8.612, 6.605], [10.252, 4.618, 9.323], [4.45, 1.598, 9.097], [5.206, 7.167, 7.288], [7.86, 10.087, 11.321], [5.641, 7.363, 8.853], [8.546, 9.056, 5.687], [4.276, 7.913, 12.512], [4.771, 2.083, 7.583], [7.656, 3.997, 5.992], [1.214, 4.415, 9.944], [1.164, 9.407, 5.849], [3.706, 4.853, 8.183], [9.131, 0.048, 6.09], [4.779, 4.973, 9.438], [3.899, 6.18, 7.248], [8.359, 3.376, 10.556], [9.299, 10.493, 7.72], [8.807, 3.929, 12.026], [5.239, 1.482, 16.027], [6.757, 6.024, 10.886], [9.624, 7.906, 7.807], [9.498, 10.024, 11.206], [4.358, 6.957, 11.172], [10.104, 9.068, 14.192], [5.532, 8.98, 12.564], [0.422, 7.996, 5.441], [2.519, 0.388, 10.494], [8.713, 9.622, 14.859], [5.398, 6.352, 10.097], [3.931, 3.467, 7.352], [6.352, 2.299, 7.451], [4.395, 0.877, 6.54], [0.125, 0.099, 5.384], [2.744, 9.601, 5.59], [9.168, 5.549, 11.857], [6.199, 10.263, 11.764], [9.46, 7.758, 6.171], [8.107, 5.843, 16.473], [7.792, 2.586, 6.798], [8.871, 6.288, 5.951], [7.375, 4.297, 12.811], [6.005, 1.093, 12.608], [1.354, 4.32, 13.9], [8.246, 1.367, 5.808], [4.925, 10.418, 16.147], [8.867, 2.793, 8.009], [5.209, 10.14, 10.433], [2.251, 5.004, 8.882], [7.91, 5.144, 8.332], [0.056, 3.29, 14.362], [3.472, 9.816, 8.363], [10.124, 9.252, 9.892], [1.156, 2.556, 17.76], [4.785, 2.928, 18.505], [1.026, 9.623, 23.39], [2.781, 8.045, 17.493], [5.494, 6.896, 16.443], [-0.05, 2.632, 19.374], [7.925, 6.273, 19.771], [6.268, 6.125, 23.393], [5.976, 0.854, 19.09], [0.038, 0.734, 17.436], [1.34, 7.873, 21.573], [9.084, 9.628, 23.34], [9.08, 6.132, 23.347], [7.929, 8.035, 17.74], [7.2, 4.373, 18.364], [5.121, 0.875, 22.961], [3.871, 4.382, 21.38], [7.713, 6.128, 21.871], [4.828, 5.807, 18.762], [3.79, 7.675, 19.229], [3.87, 0.875, 21.375], [6.596, 4.377, 21.577], [6.669, 6.341, 18.069], [6.595, 0.876, 21.577], [8.077, 0.794, 17.463], [3.826, 6.135, 23.338], [-0.273, 6.041, 18.837], [1.156, 2.807, 15.643], [5.125, 4.377, 22.964], [3.963, 1.028, 19.177], [6.595, 7.877, 21.579], [3.511, 4.399, 19.186], [1.344, 0.875, 21.573], [9.123, 0.877, 21.387], [9.082, 2.626, 23.342], [6.269, 9.627, 23.393], [1.341, 4.379, 21.567], [2.458, 9.624, 21.857], [3.828, 9.628, 23.33], [9.318, 0.868, 19.29], [1.46, 9.635, 18.027], [-0.122, 0.875, 22.968], [9.122, 4.379, 21.388], [5.12, 7.876, 22.965], [3.841, 9.593, 15.245], [-0.121, 4.376, 22.968], [4.468, 6.999, 13.836], [-0.124, 7.874, 22.971], [0.039, 8.352, 17.473], [1.025, 6.122, 23.391], [8.047, 9.688, 19.728], [1.025, 2.629, 23.384], [5.721, 8.089, 19.048], [2.59, 2.6, 19.729], [6.647, 2.468, 17.909], [2.461, 6.126, 21.86], [7.711, 9.627, 21.869], [3.828, 2.627, 23.329], [9.09, 4.426, 19.264], [6.269, 2.626, 23.388], [7.325, 3.256, 16.032], [2.833, 9.594, 19.673], [7.713, 2.626, 21.867], [9.408, 7.902, 19.166], [2.46, 2.628, 21.855], [7.937, 2.461, 19.663], [0.125, 9.712, 19.563], [9.123, 7.874, 21.387], [2.558, 6.14, 19.776], [3.849, 7.49, 15.656], [6.634, 9.633, 18.174], [3.87, 7.875, 21.377], [4.52, 10.067, 17.709], [0.269, 6.396, 16.475], [6.327, 9.594, 16.121], [0.76, 6.868, 12.451], [6.043, 2.637, 14.208], [2.954, 3.841, 12.369], [9.525, 1.93, 14.899], [0.597, 10.133, 14.939], [2.56, 4.23, 15.384], [2.416, 4.128, 17.452], [2.454, 6.059, 15.6], [2.496, 10.436, 13.654], [10.444, 7.54, 14.476], [7.383, 7.762, 15.281], [1.99, 1.806, 12.56], [9.397, 0.534, 15.917], [9.63, 3.791, 17.331], [3.958, 3.751, 14.435]]}, "run_times": ["melt and quench of 2 cells with the learned potential PET-MAD, 64 runs (162 atoms): 3,599 to 6,695 s each on 4 vCPUs (AMD EPYC, Intel Xeon).", "r²SCAN relaxation, 128 runs (162 atoms): 122 to 796 s each on 16 vCPUs (AMD EPYC, Intel Xeon).", "HSE06 single point, 4 runs (162 atoms): 448 to 781 s each on 16 vCPUs (AMD EPYC, Intel Xeon)."]}